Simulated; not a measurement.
{"formula": "Ag3NbBr2Cl6", "space_group": "C2/m", "property": "spin–orbit splittings at the band edges", "method": {"name": "r²SCAN with spin–orbit coupling", "program": "dft", "known_error": "In our tests on 11 semiconductors with no atom heavier than tellurium, r²SCAN's split-off energies were typically 5% under the measured ones (in Carrier and Wei, arXiv:cond-mat/0403409), while its gaps are usually too narrow, and its spin splittings have had only one test against measurement (Sakano et al., arXiv:1205.3005)."}, "notes": ["The bands, and so the gap, were made self-consistent with spin–orbit coupling, with no atom moved.", "The crystal has an inversion, which with time reversal keeps every level twofold, so no band's spins are split.", "Coordinates of k are in the reciprocal axes of the conventional cell.", "The remaining notes are on the crystal's structure and ground state.", "r²SCAN+rVV10 puts Cu's and Ag's filled d levels too high, so such a compound's gap is typically 1 to 2 eV too narrow, and can close."], "caution": "Some of these results are doubtful; see the notes after them.", "values": {"r²SCAN_gap_without_the_coupling_eV": 0.95, "r²SCAN_gap_with_the_coupling_eV": 0.92, "valence_top_at": "zone-boundary point k = (1, 0, −0.5)", "conduction_bottom_at": "zone-boundary point k = (1, 0, −0.5)", "valence_spin_splitting_meV": 0, "valence_spin_splitting_coefficient_α_eV_Å": 0, "conduction_spin_splitting_meV": 0, "conduction_spin_splitting_coefficient_α_eV_Å": 0}, "structure": {"cell": {"a": 14.436, "b": 7.297, "c": 5.741, "beta": 94.52}, "sites": [["Ag", "2a", 0, 0, 0], ["Ag", "4f", 0.25, 0.25, 0.5], ["Nb", "2d", 0, 0.5, 0.5], ["Br", "4i", 0.1797, 0, 0.2152], ["Cl", "4i", 0.3759, 0, 0.7452], ["Cl", "8j", 0.0771, 0.2679, 0.7329]], "relaxed_in": "r²SCAN+rVV10", "starting_structure": "a calculated one from the Alexandria database"}, "ground_state": {"method": "r²SCAN+rVV10", "program": "dft", "energy_above_hull_meV_per_atom": 30, "magnetic_order": "none"}, "notes_on_the_results": {"notes": ["Without the coupling, the conduction edge at the zone-boundary point k = (1, 0, −0.5) has three levels within 298 meV. With it, the second pair of levels there lies 126 meV higher than the first, and the third 326 meV higher. The closest fit to one threefold level has a split-off energy of 113 meV, with the reverse of the coupling's sign in p orbitals. That doesn't count as a value, since unrelated levels can fit an energy so far under their spread by chance.", "Without the coupling, the valence edge isn't a threefold level that lies clear of the other bands, so it gets no split-off energy."]}, "run_times": {"this_property": ["r²SCAN single point, 2 runs (12 atoms): 10 s (32 k-points) and 23 s (120 k-points) on 4 vCPUs (Intel Xeon).", "r²SCAN single point with band energies, 2 runs (12 atoms, 90 k-points): 9 s (bands at 34 k-points) and 17 s (bands at 113 k-points) on 16 vCPUs (Intel Xeon).", "r²SCAN single point with band energies, 2 runs (12 atoms, 90 k-points, bands at 10 k-points): 18 to 21 s each on 4 vCPUs (Intel Xeon).", "r²SCAN+SOC single point with band energies (12 atoms, 48 k-points, with a search for the band edges over many further k-points): 20 s on 16 vCPUs (Intel Xeon).", "Together these used 17 vCPU-minutes."]}}